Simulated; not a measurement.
{"formula": "Mg4CuAg3", "space_group": "P4/mmm", "property": "optical response and colour of a metal", "method": {"name": "r²SCAN", "program": "dft", "known_error": "In our tests on 21 metals, its reflectance near 633 nm missed the measured one by 4 percentage points in the median, but by 19 to 28 in copper, TiN and AuAl₂, and in an earlier test by 38 in VN."}, "notes": ["The spectrum is that of independent particles, without local fields or spin–orbit coupling. The free electrons' damping isn't calculated, but taken as 0.1 eV. The transitions between bands are smeared by 0.1 eV, and their lifetimes, which would smooth peaks and dips, are left out.", "A reflectance is a flat surface's at normal incidence, and the colour is that of its mirror reflection in daylight. They and ε are means over polarisations. The film is free-standing and has that mean ε, and the sunlight is AM1.5G. The sphere is far smaller than the wavelength, and a value for a range is a mean over photon energy. The dip is the lowest clear local minimum from 390 to 750 nm, and its place is only rough.", "r²SCAN puts the filled d bands of Ag too high, so any transitions from them begin too low, in a true metal by some tenths of an eV.", "The lowest plasmon is taken as the first energy at which ε₁ rises through zero with an ε₂ under 2, or under 5 if that zero is sharp. The strongest peak of energy loss can lie far higher. Over 8 eV ε₁ often grazes zero, so the plasmon can be many eV wide, and another zero could have counted. Its energy hasn't been tested against measurement."], "values": {"unscreened_plasma_energy_of_free_electrons_eV": 8.37, "least_unscreened_plasma_energy_over_polarisations_eV": 8.2, "polarisation_of_plasmon_and_onset": "none, as they are those of the mean ε", "lowest_plasmon_eV": 8.76, "interband_onset_eV": null, "reflectance_percent": {"450 nm": 82, "550 nm": 80, "633 nm": 69, "650 nm": 68}, "permittivity_at_633_nm": {"ε1": -14, "ε2": 22}, "dip_in_reflectance": {"wavelength_nm": 670, "reflectance_percent": 67}, "interband_ε2": {"0.5 eV": 19, "0.75 eV": 22, "1 eV": 8.9, "1.25 eV": 8.7, "1.5 eV": 10, "2 eV": 21, "3 eV": 3.9, "5 eV": 2.5}, "plasmonic_quality_−ε1/ε2_at_633_nm": 0.62, "colour_CIELAB": {"L*": 91, "a*": -5, "b*": -3, "C*": 6}, "sunlight_absorbed_by_an_opaque_piece_percent": 18, "daylight_through_a_10_nm_film_percent": 20, "width_of_hyperbolic_range_eV": 0.0, "absorption_of_a_small_sphere_in_water_um2_per_um3": {"400 to 700 nm": 11, "700 to 1350 nm": 3.2}, "mean_interband_ε2_from_800_to_2500_nm": 13}, "structure": {"cell": {"a": 3.245, "c": 13.159}, "sites": [["Mg", "2g", 0, 0, 0.1142], ["Mg", "2g", 0, 0, 0.3711], ["Cu", "1c", 0.5, 0.5, 0], ["Ag", "1d", 0.5, 0.5, 0.5], ["Ag", "2h", 0.5, 0.5, 0.2421]], "relaxed_in": "r²SCAN", "starting_structure": "a calculated one from the Alexandria database"}, "ground_state": {"method": "r²SCAN", "program": "dft", "energy_above_hull_meV_per_atom": 18, "magnetic_order": "none"}, "notes_on_the_results": {"notes": ["The free electrons' plasma energy is 8.37 eV (8.5 across c and 8.2 along c). With the transitions between bands, the lowest plasmon lies at 8.76 eV, where the mean ε₁ rises through zero and ε₂, with the free electrons' part, is 1.2.", "Up to 8 eV, the mean ε₂ of the transitions between bands has local peaks of 21 at 2.0 eV and 3.9 at 4.2 eV. It is already over 1 at 0.3 eV, the lowest energy that is looked at, so no onset is given. A clear window, in which it stays under 1 just above the plasmon, is looked for only where the plasmon lies under 5 eV.", "At 633 nm, depending on the polarisation, it reflects 70% across c and 67% along c, a contrast of 3 points.", "Between 0.5 and 5 eV, a small sphere of it in water absorbs with its most prominent peak at 1.80 eV, where its cross-section for each volume is 8.9 μm² per μm³ and ε is −12 + 16i for the polarisation that absorbs most. By 5 eV that cross-section has risen further, to 193. The sphere's plasmon needs ε₁ near −3.5 and a small ε₂."]}, "run_times": {"this_property": ["r²SCAN single point with independent-particle optics (8 atoms, 484 k-points, 242-point k-mesh for the optics, 102 bands, k·p interpolation between the k-points): 83 s on 4 vCPUs (AMD EPYC)."]}}